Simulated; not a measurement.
{"formula": "AgZn2BO4", "space_group": "I-42m", "property": "relaxed structure and formation energy", "method": {"name": "r²SCAN", "program": "dft", "known_error": "On oxides and halides in our tests, it missed measured formation enthalpies by 0.07 eV per atom and volumes by 1% on average. Its competing phases and elements may have used any of our builds. Put on one zero, their energies agreed within 0.13 meV per atom in nine of ten, but about one magnetic run in fifty ended in another state."}, "notes": ["A learned potential took the relaxation's first steps, and DFT finished it. No distortion of lower symmetry was looked for, except any that an order of spins or orbitals brings, so the crystal may be unstable against one.", "The hull is built from a list of measured and predicted phases of these elements, in the same method. Most of those were relaxed by a learned potential and then loosely by DFT, which in a few left the potential's cell as it was.", "In our tests the cohesive energies of 22 transition metals missed by 0.4 eV per atom on average, and a compound carries its elements' errors in proportion.", "The formation energy is relative to fcc Ag, hcp Zn, α-rhombohedral B and O₂ molecules.", "Our list of phases has no other structure of this formula, so none was compared.", "r²SCAN puts Cu's and Ag's filled d levels too high, so such a compound's gap is typically 0.8 to 1.5 eV too narrow, and can close."], "values": {"formation_energy_eV_per_atom": -1.634, "energy_above_hull_meV_per_atom": 45, "cohesive_energy_eV_per_atom": 4.56, "band_gap_eV": 0.95, "gap_is_direct": false, "least_direct_gap_eV": 1.84, "density_g_per_cm3": 6.27, "volume_Å3_per_atom": 10.38, "magnetic_order": "none", "dimensions_of_bonding": 3, "is_polar": false, "nearest_neighbours_Å": {"B–O": 1.49, "Zn–O": 1.99, "Ag–O": 2.33}, "neighbours": {"Ag": "4 O at 2.33 Å [AgO₄, with angles of 98 and 136°]", "Zn": "4 O at 1.99 Å [ZnO₄ tetrahedron, angles 103 to 123°]", "B": "4 O at 1.49 Å", "O": "1 B at 1.49 Å, 2 Zn at 1.99 Å and 1 Ag at 2.33 Å"}, "shortest_distances_of_other_pairs_Å": {"Ag–Zn": 3.0, "Zn–Zn": 3.36}, "lowest_mixture_of_other_formulas": [{"formula": "Zn4B6O13", "space_group": "I-43m", "share_of_atoms": 0.479, "formation_energy_eV_per_atom": -2.308, "structure_is_from": "the Materials Project"}, {"formula": "ZnO", "space_group": "P6_3mc", "share_of_atoms": 0.333, "formation_energy_eV_per_atom": -1.636, "structure_is_from": "the Materials Project"}, {"formula": "Ag2O", "space_group": "Pn-3m", "share_of_atoms": 0.188, "formation_energy_eV_per_atom": -0.148, "structure_is_from": "the Materials Project"}], "energy_above_that_mixture_meV_per_atom": 45}, "structure": {"cell": {"a": 4.756, "c": 7.341}, "sites": [["Ag", "2a", 0, 0, 0], ["Zn", "4d", 0, 0.5, 0.25], ["B", "2b", 0, 0, 0.5], ["O", "8i", 0.1784, 0.1784, 0.3807]], "relaxed_in": "r²SCAN", "before_relaxation": {"source": "a calculated one from the Alexandria database", "space_group": "I-42m", "cell": {"a": 4.804, "c": 7.521}, "sites": [["Ag", "2a", 0, 0, 0], ["Zn", "4d", 0, 0.5, 0.25], ["B", "2b", 0, 0, 0.5], ["O", "8i", 0.1778, 0.1778, 0.3822]]}}, "notes_on_the_results": {"notes": ["Through its 4 O, Ag shares corners with 8 Zn and 4 B. Through its 4 O, Zn shares corners with 4 Ag, 4 Zn (Zn–O–Zn 115°) and 4 B. Through its 4 O, B shares corners with 4 Ag and 8 Zn.", "No moments survive from a start with parallel spins.", "The band gap is indirect, from a point near k = (0.59, 0, 0) to Γ. The least direct gap lies at Γ. Here k is in the reciprocal axes of the conventional cell."]}, "run_times": {"relaxation_and_ground_state": ["The learned potential PET-MAD, first guess at the structure, which DFT may not use (8 atoms): 12 s on 4 vCPUs (Intel Xeon).", "r²SCAN single point, 3 runs (8 atoms): from 5 s (8×8×8 k-mesh) to 8 s (432 k-points) on 4 vCPUs, summing to 19 s.", "r²SCAN relaxation (8 atoms, 6×6×6 k-mesh, 5 steps): 3 s on one H100 GPU.", "r²SCAN single point with band energies, 3 runs (8 atoms, 7×7×7 k-mesh): from 5 s (bands at 11 k-points) to 9 s (bands at 146 k-points) on 4 vCPUs (AMD EPYC), summing to 21 s.", "Together these used 3.5 vCPU-minutes and 3 s of an H100."]}}